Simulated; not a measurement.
{"formula": "Zr3Ti3NiAs2", "space_group": "P-62m", "property": "Bader charges", "method": {"name": "r²SCAN, with Bader's analysis of the density", "program": "our DFT code", "known_error": "In our tests on over 100 crystals, our DFT code's and VASP's mean charges of an element differed by 0.01 e in the median, and by about 0.3 e at most, in perchlorates, where our DFT code's match a calculation with all the electrons."}, "notes": ["A Bader charge is not an oxidation state: in a salt it's usually smaller, and in an alloy it also counts how the atoms share the space.", "Our own script averages the atoms' charges, and gives any maximum of the density on a bond between two like atoms of a non-metal or metalloid to those atoms.", "Electrons between the atoms, as in an electride, count as an atom's unless the density has a maximum there."], "caution": "The crystal's structure or ground state is in some doubt; see the notes after the results.", "values": {"mean_charges_e": {"Zr": 1.12, "Ti": 0.96, "Ni": -2.31, "As": -1.96}, "mean_basin_volumes_Å3": {"Zr": 16.4, "Ti": 12.7, "Ni": 21.4, "As": 24.4}}, "structure": {"cell": {"a": 7.123, "c": 3.58}, "sites": [["Zr", "3f", 0.4092, 0, 0], ["Ti", "3g", 0.7603, 0, 0.5], ["Ni", "1a", 0, 0, 0], ["As", "2d", "1/3", "2/3", 0.5]], "relaxed_in": "r²SCAN", "starting_structure": "a calculated one from the Open Quantum Materials Database"}, "ground_state": {"method": "r²SCAN", "program": "our DFT code", "energy_above_hull_meV_per_atom": 0, "magnetic_order": "antiferromagnetic", "kind_of_order_is_decided_in_this_method": false}, "notes_on_the_results": {"notes": ["The remaining notes are on the crystal's structure and ground state.", "The magnetic order is undecided, since the lowest states are too close to rank with confidence. Only some starts reach its moments, and DFT often gives such a metal moments that the real one lacks, so this one's may not be real."]}, "run_times": {"this_property": ["Our DFT code, r²SCAN single point with Bader charges (18 atoms, 7×7×7 k-mesh, spin-polarised): 2.2 min on 16 vCPUs (AMD EPYC)."]}}